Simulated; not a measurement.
{"formula": "Y3Ni2IrIn3", "space_group": "P-62m", "property": "Mössbauer parameters", "of": {"nucleus": "193Ir"}, "method": {"name": "r²SCAN", "program": "dft", "known_error": "These runs use's own PAW data, which differ from the ground state's."}, "notes": ["Spin–orbit coupling is left out, which can move the gradients at and beside Ir and In. In our tests it moved some heavy elements' by next to nothing, and Bi's in Bi₂Se₃ by over half."], "values": {"sites": {"Ir": {"isomer_shift_mm_per_s": 0.54, "quadrupole_splitting_mm_per_s": 2.01, "Vzz_1e21_V_per_m2": 13.1, "asymmetry": 0, "Vzz_axis": "along c"}}}, "structure": {"cell": {"a": 7.382, "c": 3.946}, "sites": [["Y", "3f", 0.4043, 0, 0], ["Ni", "2d", "1/3", "2/3", 0.5], ["Ir", "1a", 0, 0, 0], ["In", "3g", 0.7376, 0, 0.5]], "relaxed_in": "r²SCAN", "starting_structure": "a calculated one from the Open Quantum Materials Database"}, "ground_state": {"method": "r²SCAN", "program": "dft", "energy_above_hull_meV_per_atom": 57, "magnetic_order": "none"}, "notes_on_the_results": {"notes": ["The parameters are for atoms at rest. Velocities are for the γ ray of 73 keV. The splitting has the sign of eQVzz, for the ground level's tabulated quadrupole moment Q of +751 mb (Stone, IAEA, INDC(NDS)-0833, 2021).", "By Löwdin's projections in the DFT code, Ir's d orbitals hold 8.21 electrons, and dxy + dx²−y² − (dxz + dyz)/2 − dz² is +0.07, with z along the axis of Vzz. These counts move charge from anions to cations, so they compare only between sites with like neighbours, and to about 0.03 electron. A positive imbalance makes Vzz more positive, but uneven p orbitals, which aren't counted, often outweigh it.", "The isomer shift is against Ir metal, from the density at the nucleus by a straight line that is fitted to the measured shifts of 7 sites. So few sites make the known error itself unsure, and five of them are complex ions, which we calculated in salts of our own choice."]}, "run_times": {"this_property": ["r²SCAN single point with electric field gradients (9 atoms, 2,541 k-points): 3.0 min on 4 vCPUs (Intel Xeon).", "r²SCAN single point with electric field gradients on a coarser k-mesh as a check (9 atoms, 1,296 k-points): 75 s on 4 vCPUs (Intel Xeon).", "r²SCAN single point (9 atoms, 637 k-points): 36 s on 4 vCPUs (AMD EPYC).", "Together these used 20 vCPU-minutes."]}}